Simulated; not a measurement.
{"property": "capture of carriers at a defect's level", "host": "β-Ga₂O₃", "formula": "Ga2O3", "space_group": "C2/m", "defect": "Fe on a site of Ga next to N on a site of O", "symbol": "Fe_Ga–N_O", "level": "(+1/0)", "lies_on": "site 2 of Ga's 2 kinds (6 O at a mean 2.00 Å in the crystal) and site 3 of O's 3 kinds (3 Ga at a mean 1.87 Å in the crystal)", "method": "Every value is calculated by DFT, and not measured, in our plane-wave PAW DFT code. Each is under its method's name: the screened hybrid HSE06; DD-r²SCAN, which is r²SCAN with a share of 1/ε∞ = 0.265 of unscreened exact exchange; the middle-range hybrid HISS; or plain r²SCAN, whose gap is too narrow. The cell has 170 sites, on r²SCAN's lattice, with one mean-value k-point and smooth cutoffs centred on 510 eV (HSE06 and HISS) and 540 eV (DD-r²SCAN and r²SCAN). Each charge's start came from a search of many sites, shapes and spins in r²SCAN and HSE06, on an earlier build. HSE06 relaxed those starts. To find two states that a downhill path joins, one charge's structure is then given the other charge and relaxed. Each method relaxed both states at those spins, and followed each along the line through the minima, with closed shells kept unpolarised. Lower electronic states were searched for at both minima's structures, and not at the other points. The points take a looser SCF tolerance than the default, which moved a test's energy by under 0.2 meV. Where the carrier leaves its orbital on the defect, the difference of the two curves is extended as a straight line. Levels have Kumagai and Oba's correction (Phys. Rev. B 89, 195205), and count from that method's own band edges. The ions beyond the cell are added, as a second vibration that a point charge displaces, to the relaxation energies, Huang–Rhys factors, light, barriers and cross-sections. Cross-sections follow Alkauskas, Yan and Van de Walle (Phys. Rev. B 90, 075202), on each method's anharmonic curves. All take HSE06's electron–phonon coupling with the bands within 26 meV of the edge, uncorrected for the cell's charge, and a point charge's Sommerfeld factor at HSE06's harmonic mean mass. That analysis is by our own code. There is no spin–orbit coupling, dispersion term, vibrational entropy or narrowing of the gap by vibrations.", "lab_check": {"result": "This kind missed most of the marks that were set before it was compared with measurements. Only its levels passed. The figures are HSE06's, mostly for Si, Ge and GaN, and no gate oxide or silicon nitride was checked.", "levels": "Passed in HSE06 and DD-r²SCAN, and missed in the other two. 55 of 57 were found, and missed by 0.13 eV on average (10% of the gap), and by up to 0.67. DD-r²SCAN's missed by 0.13, HISS's by 0.18 and r²SCAN's by 0.28. Differences within a host missed by 0.14 eV, which is 90% of their mean size, though those over 0.2 eV had the right sign in 93% of pairs. The only three in oxides (Ga₂O₃ and ZnO) were all about 0.4 eV too shallow (34 to 71% of their depth). HSE06's gaps of GaN and AlN are 8% too narrow, and the other hybrids' 5 to 16% too wide. Oxides' gaps may be further off.", "relaxation_energies": "Missed. 20 were too large by 0.17 eV on average (53% of the measured mean), as an offset and not a factor, and the other hybrids' were larger still. In GaN about 0.07 eV of that comes from how the measured ones are defined. Changes within a host were good to 28%, and those over 0.1 eV had the right sign in 96% of pairs. Ten phonon energies were 37% too low, largely as they leave out the ions beyond the cell.", "light": "Missed. All 16 energies were too low, by 0.45 eV on average (17%; DD-r²SCAN's missed by 12% and HISS's by 11%) and by up to 1.3 in ZnO, though changes over 0.2 eV within a host all had the right sign. Ten widths in GaN were within 11% on average, but their order was unreliable.", "cross_sections": "Missed badly. 30 of 44 got a value. The 16 that release under three times their relaxation energy were off by a median factor of 10, and by up to 10⁵. The other 14 were off by a median factor of about 6,000, and by up to 10¹⁰ or more, nearly all too low, as were all 7 at attractive centres.", "barriers": "Missed. The cross-sections' own had a value for only 11, which missed by 0.02 eV on average, or as much as their size. Of the 16 classical barriers on the curves, 8 were under 0.1 eV, and the rest were 0.12 to 2.3 eV. So a high barrier or a small cross-section here doesn't show that the real capture is slow."}, "known_error": "A random sample, of 69 levels of 25 defects, was repeated in HSE06 in a cell about twice as large, at one k-point. In gaps over 2 eV the levels moved by 0.3% of the gap on average, the relaxation energies by 1.5% of their mean and the barriers by 5% of theirs. In narrower gaps those were 1.3%, 7% and 27%, the last mostly in a few cases. Cross-sections typically moved under twofold, but at worst by over 10⁵ (in Ge). By the later, fuller set of those repeats, about one in nine distances between the minima, and one in seven Huang–Rhys factors, moved by 10% or more. Searching 26 crossings in all coordinates changed their barriers by about 20% of their mean, and lowered 5 by over 0.1 eV. In a small cell, VASP's HSE06 repeated 172 sums of the two relaxation energies to 0.3% of their mean in the wider gaps, and to 0.5% in the narrower. In one more it ended in another electronic state, and was 55% higher. A barrier that rests on an extended curve is rough. Searching 61 defects again, with three times the random moves, found a lower state at 7 of their 183 stable charges (4%).", "definitions": "Q is the mass-weighted distance along the straight line from the higher charge's minimum (x = 0) to the lower's (x = 1). A charge's relaxation energy is its energy at the other's structure above its own minimum. Its phonon energy is from the cell's curvature along Q about that minimum, and its Huang–Rhys factor counts the phonons in its relaxation. A barrier on the curves is the least classical energy at which the two states meet, with the carrier at its band's edge. Tunnelling or a crossing off the line can make a real activation energy far lower, and a repulsive centre's field adds to it. Marcus's is (released − λ)²/4λ, for the mean relaxation energy λ, where the two are within twofold. A capture is inverted if it releases more than the final charge's relaxation energy. Light's energies are vertical ones, between the level and that band's edge. They're given where they lie in the gap and both charges keep the carrier on the defect, and don't show that it glows. A width is at half height, for a Gaussian. It takes one vibration along the line for all those in the cell, and so is narrower than they would give wherever soft and stiff ones both take part. A cross-section is for direct capture by many phonons alone, into one final structure, and is the coefficient over √(3kT/m), with the density-of-states mass. It leaves out capture through excited or hydrogen-like states, other vibrations, Auger capture and light, so a real one can be far larger. The carrier is taken to be in its band, though many oxides trap holes by themselves. A host's atom between the sites, with an empty site beside it, has sometimes just swung aside by about 1 Å, with its bonds whole. A small v is a vacancy.", "notes_with_values_in_HSE06_unless_they_name_another_method": ["In this host HSE06 traps a hole with no defect, about 0.24 eV from its band's edge. So a defect binds one only by as much as its level is deeper than that.", "Some of these results are doubtful; see the notes after them."], "band_gap_eV": {"HSE06": 4.21, "DD-r²SCAN": 5.54, "HISS": 5.39, "r²SCAN": 3.02}, "level_above_valence_band_eV": {"HSE06": 1.31, "DD-r²SCAN": 1.26, "HISS": 1.7, "r²SCAN": 0.75}, "distance_between_the_minima_u½Å": {"HSE06": 1.85, "DD-r²SCAN": 1.47, "HISS": 1.65, "r²SCAN": 1.51}, "longest_move_of_an_atom_Å": {"HSE06": 0.14, "DD-r²SCAN": 0.11, "HISS": 0.12, "r²SCAN": 0.1}, "part_of_each_relaxation_energy_from_ions_beyond_the_cell_eV": 0.3, "states": [{"charge": 1, "net_spin_μB": 5, "structure_in_HSE06": "One Fe lies on a 6-fold site of Ga, with 5 O at 1.88 to 2.11 Å and 1 N at 1.92 Å. One N lies on a 3-fold site of O, with 1 Fe at 1.92 Å and 2 Ga at 1.93 Å. Those two atoms are 1.92 Å apart.", "relaxation_energy_eV": {"HSE06": 1.01, "DD-r²SCAN": 0.81, "HISS": 0.85, "r²SCAN": 0.75}, "phonon_energy_meV": {"HSE06": 41, "DD-r²SCAN": 46, "HISS": 41, "r²SCAN": 43}, "Huang_Rhys_factor": {"HSE06": 21.0, "DD-r²SCAN": 15.0, "HISS": 17.0, "r²SCAN": 14.0}}, {"charge": 0, "net_spin_μB": 4, "structure_in_HSE06": "One Fe lies on a 6-fold site of Ga, with 1 N at 1.74 Å and 5 O at 1.97 to 2.11 Å. One N lies on a 3-fold site of O, with 1 Fe at 1.74 Å and 2 Ga at 1.90 Å. Those two atoms are 1.74 Å apart.", "relaxation_energy_eV": {"HSE06": 0.95, "DD-r²SCAN": 0.91, "HISS": 0.86, "r²SCAN": 0.82}, "phonon_energy_meV": {"HSE06": 44, "DD-r²SCAN": 48, "HISS": 42, "r²SCAN": 43}, "Huang_Rhys_factor": {"HSE06": 19.0, "DD-r²SCAN": 17.0, "HISS": 17.0, "r²SCAN": 16.0}}], "electron_capture": {"reaction": "Fe_Ga–N_O(+1) + e⁻ → Fe_Ga–N_O(0)", "centre": "attractive", "energy_released_eV": {"HSE06": 2.89, "DD-r²SCAN": 4.28, "HISS": 3.69, "r²SCAN": 2.27}, "barrier_rests_on_an_extended_curve_in": "HSE06, HISS and r²SCAN", "barrier_on_the_curves_eV": {"DD-r²SCAN": "over 2.5"}, "Marcus's_barrier_eV": {"HSE06": 0.93, "DD-r²SCAN": "over 2.5", "HISS": 2.35, "r²SCAN": 0.7}, "emitted_light_eV": {"HSE06": 1.94, "DD-r²SCAN": 3.37, "HISS": 2.83, "r²SCAN": 1.45}, "its_width_at_0_K_eV": {"HSE06": 0.51, "DD-r²SCAN": 0.56, "HISS": 0.51, "r²SCAN": 0.52}, "absorbed_light_that_frees_the_carrier_eV": {"HSE06": 3.9, "DD-r²SCAN": 5.09, "HISS": 4.54, "r²SCAN": 3.02}, "doubts_on_the_cross_section": "In HSE06 the capture releases over three times its relaxation energy, where one vibration gives far too little, and other routes usually take over. An attractive centre often captures much faster through its hydrogen-like states.", "direct_multiphonon_cross_section_at_300_K_cm²": {"HSE06": 3.1e-24, "DD-r²SCAN": "under 1e-24", "HISS": "under 1e-24", "r²SCAN": 3.4e-20}, "in_HSE06": {"coupling_eV_per_u½Å": 0.016, "coupling_taken_at": "Fe_Ga–N_O(0)", "Sommerfeld_factor_at_300_K": 7.7, "coefficient_at_300_K_cm³_per_s": 6.9e-17, "cross_section_cm²": {"150 K": "under 1e-24", "450 K": 3.3e-23}, "its_activation_energy_near_300_K_eV": 0.12}}, "hole_capture": {"reaction": "Fe_Ga–N_O(0) + h⁺ → Fe_Ga–N_O(+1)", "centre": "neutral", "energy_released_eV": {"HSE06": 1.31, "DD-r²SCAN": 1.26, "HISS": 1.7, "r²SCAN": 0.75}, "barrier_rests_on_an_extended_curve_in": "HSE06", "barrier_on_the_curves_eV": {"HSE06": 0.02, "DD-r²SCAN": 0.07, "r²SCAN": 0.0}, "Marcus's_barrier_eV": {"HSE06": 0.03, "DD-r²SCAN": 0.05, "HISS": 0.21, "r²SCAN": 0.0}, "emitted_light_eV": {"HSE06": 0.3, "DD-r²SCAN": 0.45, "HISS": 0.85}, "its_width_at_0_K_eV": {"HISS": 0.5}, "absorbed_light_that_frees_the_carrier_eV": {"HSE06": 2.27, "DD-r²SCAN": 2.17, "HISS": 2.56, "r²SCAN": 1.57}, "direct_multiphonon_cross_section_at_300_K_cm²": {"HSE06": 2.2e-15, "DD-r²SCAN": 6.3e-16, "HISS": 2.8e-17, "r²SCAN": 3e-15}, "its_range_among_the_hybrids_in_decades": 1.9, "in_HSE06": {"coupling_eV_per_u½Å": 0.016, "coupling_taken_at": "Fe_Ga–N_O(+1)", "Sommerfeld_factor_at_300_K": 1.0, "coefficient_at_300_K_cm³_per_s": 1.3e-08, "cross_section_cm²": {"150 K": 2.9e-15, "450 K": 1.9e-15}, "its_activation_energy_near_300_K_eV": -0.01}}, "agreement_between_methods": {"the_level_lies": {"in the gap's lower half": "HSE06, DD-r²SCAN, HISS and r²SCAN"}, "the_lower_barrier_on_the_curves_is": {"the hole's": "HSE06, DD-r²SCAN, HISS and r²SCAN"}, "the_electron's_capture_is": {"inverted": "HSE06, DD-r²SCAN, HISS and r²SCAN"}, "the_hole's_capture_is": {"inverted": "HSE06, DD-r²SCAN, HISS and r²SCAN"}, "range_of_λ_among_the_hybrids_as_percent_of_its_mean": 14}, "atoms_in_HSE06": {"orbital_that_takes_the_carrier": "By Löwdin's projections at x = 0.5 and one k-point, which can make like atoms differ, it has 56% on Fe1 (mostly d), 21% on N1 (mostly p), 5% on O2 (mostly p) and 5% on O3 (mostly p), and 1% on the half of the atoms that is furthest from the defect.", "bonds_and_near_distances_that_change_most_Å_from_+1_to_0": ["Fe1–N1 1.915 → 1.745", "O1–Fe1 1.879 → 2.003", "O2–Fe1 1.889 → 1.973", "O1–Ga5 2.176 → 2.103", "O1–Ga4 2.167 → 2.103", "Ga3–O2 2.003 → 1.940"], "columns": "atom | place at x = 0, in Å from the defect's middle | move to x = 1, in Å | moments at x = 0 and 1, in μB | Bader charges likewise", "nearest_atoms": ["Fe1 | 0.95 0.00 0.14 | -0.14 0.01 0.00 | 3.59 3.23 | 1.98 1.84", "N1 | -0.95 0.00 -0.14 | 0.04 0.00 -0.05 | 0.68 0.36 | -1.02 -1.23", "O1 | 2.72 0.01 0.75 | -0.02 0.00 0.04 | 0.01 0.00 | -1.24 -1.30", "O2 | 1.18 1.48 -1.00 | 0.05 0.06 -0.01 | 0.15 0.07 | -1.23 -1.29", "O3 | 1.19 -1.51 -1.02 | 0.04 -0.03 0.01 | 0.18 0.07 | -1.25 -1.29", "Ga1 | -2.02 1.57 -0.47 | 0.04 -0.03 0.00 | 0.02 0.03 | 1.93 1.92", "Ga2 | -2.02 -1.56 -0.47 | 0.04 0.03 0.00 | 0.02 0.03 | 1.93 1.92", "O4 | 0.72 -1.49 1.54 | -0.01 -0.05 0.03 | 0.05 0.05 | -1.30 -1.32", "O5 | 0.72 1.54 1.56 | -0.01 0.02 0.00 | 0.07 0.05 | -1.31 -1.32", "O6 | -1.59 0.01 2.44 | -0.02 -0.01 0.10 | 0.06 0.02 | -1.31 -1.34", "Ga3 | 0.87 3.08 0.17 | 0.01 -0.01 -0.03 | 0.01 0.01 | 2.05 2.05", "Ga4 | 2.60 -1.55 2.26 | -0.02 0.03 -0.03 | 0.01 0.00 | 2.05 2.05", "Ga5 | 2.60 1.56 2.27 | -0.01 -0.03 -0.04 | 0.01 0.00 | 2.05 2.05"]}, "curves_in_HSE06": {"columns": "x | Q in u½Å | the cell's energy in eV above its own minimum, of Fe_Ga–N_O(+1) | of Fe_Ga–N_O(0). Brackets mark a point that the curve leaves out, as one charge's electrons are changing their state there or before it, and a dash one that wasn't obtained.", "points": ["-1.98 | -3.66 | 2.607 | –", "-1.45 | -2.68 | 1.401 | (3.524)", "-0.95 | -1.74 | 0.596 | 2.285", "-0.45 | -0.83 | 0.136 | 1.311", "0.00 | 0.00 | 0.000 | 0.656", "0.25 | 0.46 | 0.043 | 0.383", "0.50 | 0.92 | 0.174 | 0.178", "0.75 | 1.38 | 0.397 | 0.047", "1.00 | 1.85 | 0.712 | 0.000", "1.44 | 2.65 | (1.465) | 0.159", "1.84 | 3.40 | (2.011) | 0.621", "2.24 | 4.13 | – | 1.423", "2.63 | 4.86 | – | 2.628"]}, "host_crystal": {"primitive_cell_Å": ["0.0000 3.0398 0.0000", "-1.3888 0.0000 5.6410", "6.1283 -1.5199 0.0022"], "supercell_matrix": [[-2, -2, -1], [-4, 1, 0], [1, -1, -2]], "nearest_image_Å": 12.6, "means_over_directions_in_r²SCAN": {"optical_permittivity": 3.78, "static_permittivity": 11.0, "mean_longitudinal_optical_phonon_meV": 80}, "masses_of_one_band_and_valley_in_HSE06": {"electron": {"density_of_states": 0.27, "harmonic_mean": 0.27}, "hole": {"density_of_states": 3.7, "harmonic_mean": 3.6}}}, "notes_on_the_results": {"notes_with_values_in_HSE06_unless_they_name_another_method": ["This Fe_Ga–N_O(+1) lies 0.68 eV above the lowest that was found at that charge, and so is metastable. The level between the two charges' lowest states is at 1.63 eV from the valence band's edge.", "This Fe_Ga–N_O(0) lies 0.36 eV above the lowest that was found at that charge, and so is metastable. The level between the two charges' lowest states is at 1.63 eV from the valence band's edge.", "At its own structure Fe_Ga–N_O(0) has a lower electronic state than the one whose values are given: by 0.08 eV in HISS (net spin 6 μB).", "At the other charge's structure Fe_Ga–N_O(0) has a lower electronic state than the one whose values are given: by 0.24 eV in HSE06 (net spin 6 μB) and 0.30 eV in HISS (net spin 6 μB).", "In the search for starts this pair at 0 lay above its separated parts at every Fermi level, so there it isn't bound, and would last only while they can't move.", "In DD-r²SCAN and r²SCAN the neutral kept the structure of HSE06's lowest state, so their values are probably that state's."]}, "run_times": ["HSE06 relaxation and search for lower electronic states in our DFT code, 4 runs (170 atoms): 34 to 91 s each on one H100.", "HSE06 in our DFT code: both charges' relaxations, the points of both curves, and the searches for lower electronic states (170 atoms): 359 s on one H100.", "HSE06 relaxation of the perfect supercell, and band edges in the primitive cell, in our DFT code (170 atoms): 19 s on one H200.", "HSE06 electron–phonon couplings with the band edges in our DFT code (170 atoms): 227 s on one H100.", "DD-r²SCAN in our DFT code: both charges' relaxations, the points of both curves, and the searches for lower electronic states (170 atoms): 547 s on one H100.", "DD-r²SCAN relaxation of the perfect supercell, and band edges in the primitive cell, in our DFT code (170 atoms): 17 s on one H200.", "HISS in our DFT code: both charges' relaxations, the points of both curves, and the searches for lower electronic states (170 atoms): 493 s on one H100.", "HISS relaxation of the perfect supercell, and band edges in the primitive cell, in our DFT code (170 atoms): 51 s on one H200.", "r²SCAN in our DFT code: both charges' relaxations, the points of both curves, and the searches for lower electronic states (170 atoms): 1,708 s on 32 vCPUs (AMD EPYC 9755).", "r²SCAN relaxation of the perfect supercell, and band edges in the primitive cell, in our DFT code (170 atoms): 20 s on 32 vCPUs (AMD EPYC)."]}